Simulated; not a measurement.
{"formula": "Mn4GaSnC2", "space_group": "P-6m2", "property": "electric field gradients and quadrupole couplings", "method": {"name": "r²SCAN", "program": "dft", "known_error": "In our tests on 74 crystals, none a known magnet or with a U, 83 quadrupole couplings lay typically 10% from the measured ones, but small ones can be far off, and in four salts with nearly degenerate d orbitals Fe's Mössbauer splittings were mostly 1.6 to 3 times too large."}, "notes": ["The gradients are for atoms at rest. Vzz is the tensor's principal value of largest size. A coupling is the size of eQVzz/h, for the isotope's tabulated quadrupole moment Q (Stone, IAEA, INDC(NDS)-0833, 2021). A site's number counts its element's sites in the structure's order.", "Spin–orbit coupling is left out, which can move the gradients at and beside Sn. In our tests it moved some heavy elements' by next to nothing, and Bi's in Bi₂Se₃ by over half.", "The gradients are those of the magnetic state, whose order, uneven filling of the orbitals or slight distortion can give a site a gradient or an asymmetry that the structure's symmetry forbids. Where it makes a site's atoms differ, the largest is given. An NQR line leaves out the hyperfine field of that order, which would split it.", "The remaining notes are on the crystal's structure and ground state.", "r²SCAN puts grey tin, the reference for Sn, about 0.1 eV per atom too far below white tin, the metal (against the real difference in Mehl et al., arXiv:2010.07168). So a metal's formation energy can be about 0.1 eV too high for each Sn atom, as our fit to measured intermetallics also finds, with a wide scatter. That changes its energy above the hull only where elemental Sn is a competing phase.", "r²SCAN can give a metal moments that are too large, or that the real one lacks, and can choose the wrong order."], "caution": "Some of these results are doubtful; see the notes after them.", "values": {"sites": {"Mn1": {"Vzz_1e21_V_per_m2": 0.48, "asymmetry": 0.0, "isotope": "55Mn", "quadrupole_coupling_size_MHz": 3.83, "highest_NQR_line_MHz": 1.15}, "Mn2": {"Vzz_1e21_V_per_m2": -0.9, "asymmetry": 0.0, "isotope": "55Mn", "quadrupole_coupling_size_MHz": 7.2, "highest_NQR_line_MHz": 2.16}, "Ga": {"Vzz_1e21_V_per_m2": -10.1, "asymmetry": 0.0, "Vzz_axis": "along c", "isotope": "69Ga", "quadrupole_coupling_size_MHz": 41.9, "highest_NQR_line_MHz": 20.9}, "Sn": {"Vzz_1e21_V_per_m2": -15.1, "asymmetry": 0.0}, "C": {"Vzz_1e21_V_per_m2": 0.46, "asymmetry": 0.0}}}, "structure": {"cell": {"a": 3.002, "c": 12.739}, "sites": [["Mn", "2g", 0, 0, 0.3166], ["Mn", "2h", "1/3", "2/3", 0.1592], ["Ga", "1a", 0, 0, 0], ["Sn", "1d", "1/3", "2/3", 0.5], ["C", "2i", "2/3", "1/3", 0.2378]], "relaxed_in": "r²SCAN", "starting_structure": "a calculated one from the Open Quantum Materials Database"}, "ground_state": {"method": "r²SCAN", "program": "dft", "energy_above_hull_meV_per_atom": 94, "magnetic_order": "antiferromagnetic"}, "notes_on_the_results": {"notes": ["By Löwdin's projections, Ga's p orbital along the axis of Vzz holds 1.00 electrons, and the two across it 0.70 each on average. These counts move charge from anions to cations, so they compare only between sites with like neighbours, and to about 0.03 electron. In our tests such counts followed large changes of a gradient, but not always those of about 10%.", "At Mn1, Mn2, Sn and C, a coarser mesh of k-points may change the gradient by up to a quarter, or by 0.04 × 10²¹ V/m² where it is small."]}, "run_times": {"this_property": ["r²SCAN single point with electric field gradients, 2 runs (16 atoms, spin-polarised): 51 s (512 k-points) and 95 s (1,323 k-points) on 16 vCPUs (AMD EPYC).", "r²SCAN single point (16 atoms, 512 k-points, spin-polarised): 59 s on 16 vCPUs (AMD EPYC).", "Together these used 55 vCPU-minutes."]}}